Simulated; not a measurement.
{"formula": "Bi12GeO20", "space_group": "I23", "property": "the band gap in LAK, TASK, mTASK or HLE17, semilocal stand-ins for a hybrid", "method": {"name": "a meta-GGA made for gaps, starting from the crystal as relaxed in r²SCAN", "program": "VASP 6.6.1", "settings": {"functional": "HLE17"}, "run_in": "HLE17", "in_general": "Each meta-GGA is self-consistent on the ground state's structure and magnetic order, without spin–orbit coupling. Against measured gaps, our mean signed errors for s–p semiconductors and for insulators over 4.5 eV were: TASK +0.1 and −0.5 eV, mTASK +0.4 and +0.5, LAK −0.2 and −2.4, HLE17 −0.3 and −1.7, and r²SCAN −0.6 and −2.5. All were low for oxides with empty d shells, and TASK averaged −0.7 in oxides and fluorides. VASP gives the levels, and our own scripts find the band edges. Any check in GPAW calls Libxc through a wrapper of our own for LAK and HLE17, and makes some of its PAW files afresh.", "caveats": ["HLE17's authors scaled its exchange and correlation empirically, partly to match semiconductors' measured band gaps, and this crystal may have been among those used."]}, "structure": {"cell": {"a": 10.191}, "sites": [["Bi", "24f", 0.0165, 0.1762, 0.6813], ["Ge", "2a", 0, 0, 0], ["O", "8c", 0.1003, 0.1003, 0.1003], ["O", "8c", 0.3049, 0.3049, 0.3049], ["O", "24f", 0.0127, 0.3663, 0.2515]], "relaxed_in": "r²SCAN", "starting_structure": "a measured one from the Crystallography Open Database"}, "values": {"band_gap_in_HLE17_in_eV": 3.33, "excess_of_the_least_direct_gap_over_the_band_gap_in_HLE17_in_eV": 0.27}, "notes_on_the_results": {"notes": ["Band gap in HLE17, by VASP, on the structure that r²SCAN gave: 3.33 eV, indirect, from Γ to H. The least direct gap is 3.60 eV, at a point near k = (0.55, 0, 0). Here k is in the reciprocal axes of the conventional cell.", "Band gap in r²SCAN itself, by our DFT code in the ground state: 2.94 eV, indirect, from Γ to H."]}, "run_times": {"this_calculation": ["VASP, HLE17 ground state and band-edge search (33 atoms, 3×3×3 k-mesh): 34 min on 16 vCPUs (AMD EPYC)."]}}